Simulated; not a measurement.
{"formula": "Nb2P4O15", "space_group": "P2_1", "property": "infrared spectrum", "method": {"name": "r²SCAN, from the harmonic vibrations at Γ and the Born charges", "program": "dft", "known_error": "In our tests of r²SCAN on 200 measured infrared and Raman lines of 41 crystals, half of the frequencies were within 1.6% and nine in ten within 7%, soft ones worst, but no intensity was compared with a measurement."}, "notes": ["By symmetry, the optical modes are 62A + 61B, seen in both Raman and infrared spectra.", "Only a few kinds of bond are examined in naming a mode's motion, so it may also stretch others.", "The lines are at their harmonic, transverse frequencies. Stability away from Γ wasn't calculated. Intensities are areas, averaged over directions and for a mole of the formula as it's written. A relative one has the largest as 100. Brackets give the direction of the field that is absorbed. Only the main shares of the kinetic energy are given.", "The remaining notes are on the crystal's structure and ground state.", "In a wide-gap oxide of Ti, V, Nb, Ta, Mo or W, the gap in r²SCAN is typically 0 to 15% below the measured edge of absorption, by our tests."], "values": {"infrared_active_lines": 123, "strongest_line_cm-1": 1073, "its_intensity_km_per_mol": 3702, "total_intensity_km_per_mol": 23450, "highest_polar_longitudinal_frequency_cm-1": 1317, "lines": [{"frequency_cm-1": 59, "symmetry": "A (∥ b)", "relative_intensity": 0, "raman_active": true, "kinetic_energy": "O 69%, Nb 22%"}, {"frequency_cm-1": 69, "symmetry": "A (∥ b)", "relative_intensity": 0, "raman_active": true, "kinetic_energy": "O 57%, Nb 31%"}, {"frequency_cm-1": 73, "symmetry": "B (⊥ b)", "relative_intensity": 0, "raman_active": true, "kinetic_energy": "O 80%"}, {"frequency_cm-1": 79, "symmetry": "A (∥ b)", "relative_intensity": 0, "raman_active": true, "kinetic_energy": "O 77%"}, {"frequency_cm-1": 85, "symmetry": "B (⊥ b)", "relative_intensity": 0, "raman_active": true, "kinetic_energy": "O 48%, Nb 39%"}, {"frequency_cm-1": 88, "symmetry": "A (∥ b)", "relative_intensity": 0, "raman_active": true, "kinetic_energy": "O 65%, Nb 23%"}, {"frequency_cm-1": 91, "symmetry": "B (⊥ b)", "relative_intensity": 0, "raman_active": true, "kinetic_energy": "O 66%, Nb 26%"}, {"frequency_cm-1": 101, "symmetry": "B (⊥ b)", "relative_intensity": 0, "raman_active": true, "kinetic_energy": "O 64%, P 19%, Nb 17%"}, {"frequency_cm-1": 103, "symmetry": "A (∥ b)", "relative_intensity": 0, "raman_active": true, "kinetic_energy": "O 80%"}, {"frequency_cm-1": 107, "symmetry": "B (⊥ b)", "relative_intensity": 0, "raman_active": true, "kinetic_energy": "O 82%", "motion": "bends P₄O₁₃ groups"}, {"frequency_cm-1": 112, "symmetry": "A (∥ b)", "relative_intensity": 0, "raman_active": true, "kinetic_energy": "O 47%, Nb 39%"}, {"frequency_cm-1": 118, "symmetry": "B (⊥ b)", "relative_intensity": 0, "raman_active": true, "kinetic_energy": "O 74%"}, {"frequency_cm-1": 120, "symmetry": "A (∥ b)", "relative_intensity": 0, "raman_active": true, "kinetic_energy": "O 65%, P 18%, Nb 17%"}, {"frequency_cm-1": 128, "symmetry": "B (⊥ b)", "relative_intensity": 0, "raman_active": true, "kinetic_energy": "O 61%, Nb 25%"}, {"frequency_cm-1": 137, "symmetry": "A (∥ b)", "relative_intensity": 0, "raman_active": true, "kinetic_energy": "O 57%, Nb 32%"}, {"frequency_cm-1": 138, "symmetry": "A (∥ b)", "relative_intensity": 0, "raman_active": true, "kinetic_energy": "O 71%, Nb 17%", "motion": "bends P₄O₁₃ groups"}, {"frequency_cm-1": 144, "symmetry": "B (⊥ b)", "relative_intensity": 0, "raman_active": true, "kinetic_energy": "O 74%, Nb 16%"}, {"frequency_cm-1": 158, "symmetry": "B (⊥ b)", "relative_intensity": 0, "raman_active": true, "kinetic_energy": "O 80%", "motion": "bends P₄O₁₃ groups"}, {"frequency_cm-1": 159, "symmetry": "A (∥ b)", "relative_intensity": 0, "raman_active": true, "kinetic_energy": "O 75%, Nb 19%", "motion": "bends P₄O₁₃ groups"}, {"frequency_cm-1": 164, "symmetry": "B (⊥ b)", "relative_intensity": 0, "raman_active": true, "kinetic_energy": "O 81%", "motion": "bends P₄O₁₃ groups"}, {"frequency_cm-1": 172, "symmetry": "B (⊥ b)", "relative_intensity": 0, "raman_active": true, "kinetic_energy": "O 80%", "motion": "bends P₄O₁₃ groups"}, {"frequency_cm-1": 174, "symmetry": "A (∥ b)", "relative_intensity": 0, "raman_active": true, "kinetic_energy": "O 72%, Nb 15%"}, {"frequency_cm-1": 176, "symmetry": "A (∥ b)", "relative_intensity": 0, "raman_active": true, "kinetic_energy": "O 84%"}, {"frequency_cm-1": 186, "symmetry": "B (⊥ b)", "relative_intensity": 0, "raman_active": true, "kinetic_energy": "O 77%, Nb 18%", "motion": "bends P₄O₁₃ groups"}, {"frequency_cm-1": 193, "symmetry": "B (⊥ b)", "relative_intensity": 0, "raman_active": true, "kinetic_energy": "O 70%, Nb 22%", "motion": "bends P₄O₁₃ groups"}, {"frequency_cm-1": 197, "symmetry": "A (∥ b)", "relative_intensity": 0, "raman_active": true, "kinetic_energy": "O 81%"}, {"frequency_cm-1": 204, "symmetry": "B (⊥ b)", "relative_intensity": 5, "raman_active": true, "kinetic_energy": "O 70%, Nb 21%"}, {"frequency_cm-1": 204, "symmetry": "A (∥ b)", "relative_intensity": 2, "raman_active": true, "kinetic_energy": "O 63%, Nb 24%"}, {"frequency_cm-1": 209, "symmetry": "A (∥ b)", "relative_intensity": 0, "raman_active": true, "kinetic_energy": "O 68%, Nb 19%"}, {"frequency_cm-1": 214, "symmetry": "B (⊥ b)", "relative_intensity": 0, "raman_active": true, "kinetic_energy": "O 69%, Nb 16%, P 15%"}, {"frequency_cm-1": 218, "symmetry": "A (∥ b)", "relative_intensity": 0, "raman_active": true, "kinetic_energy": "O 87%", "motion": "bends P₄O₁₃ groups"}, {"frequency_cm-1": 220, "symmetry": "B (⊥ b)", "relative_intensity": 0, "raman_active": true, "kinetic_energy": "O 84%"}, {"frequency_cm-1": 224, "symmetry": "A (∥ b)", "relative_intensity": 0, "raman_active": true, "kinetic_energy": "O 74%"}, {"frequency_cm-1": 234, "symmetry": "B (⊥ b)", "relative_intensity": 2, "raman_active": true, "kinetic_energy": "O 87%"}, {"frequency_cm-1": 242, "symmetry": "A (∥ b)", "relative_intensity": 0, "raman_active": true, "kinetic_energy": "O 80%", "motion": "bends P₄O₁₃ groups"}, {"frequency_cm-1": 255, "symmetry": "B (⊥ b)", "relative_intensity": 4, "raman_active": true, "kinetic_energy": "O 75%, Nb 16%"}, {"frequency_cm-1": 258, "symmetry": "B (⊥ b)", "relative_intensity": 0, "raman_active": true, "kinetic_energy": "O 85%"}, {"frequency_cm-1": 258, "symmetry": "A (∥ b)", "relative_intensity": 0, "raman_active": true, "kinetic_energy": "O 78%"}, {"frequency_cm-1": 262, "symmetry": "A (∥ b)", "relative_intensity": 6, "raman_active": true, "kinetic_energy": "O 67%, Nb 22%"}, {"frequency_cm-1": 263, "symmetry": "B (⊥ b)", "relative_intensity": 13, "raman_active": true, "kinetic_energy": "O 64%, Nb 33%"}, {"frequency_cm-1": 266, "symmetry": "A (∥ b)", "relative_intensity": 3, "raman_active": true, "kinetic_energy": "O 65%, Nb 28%"}, {"frequency_cm-1": 272, "symmetry": "A (∥ b)", "relative_intensity": 0, "raman_active": true, "kinetic_energy": "O 75%, Nb 17%"}, {"frequency_cm-1": 284, "symmetry": "B (⊥ b)", "relative_intensity": 17, "raman_active": true, "kinetic_energy": "O 57%, Nb 38%"}, {"frequency_cm-1": 292, "symmetry": "B (⊥ b)", "relative_intensity": 8, "raman_active": true, "kinetic_energy": "O 70%, Nb 22%"}, {"frequency_cm-1": 292, "symmetry": "A (∥ b)", "relative_intensity": 0, "raman_active": true, "kinetic_energy": "O 74%, Nb 20%"}, {"frequency_cm-1": 299, "symmetry": "B (⊥ b)", "relative_intensity": 9, "raman_active": true, "kinetic_energy": "O 71%, Nb 27%"}, {"frequency_cm-1": 300, "symmetry": "A (∥ b)", "relative_intensity": 2, "raman_active": true, "kinetic_energy": "O 71%, Nb 22%"}, {"frequency_cm-1": 313, "symmetry": "B (⊥ b)", "relative_intensity": 2, "raman_active": true, "kinetic_energy": "O 85%", "motion": "bends P₄O₁₃ groups"}, {"frequency_cm-1": 319, "symmetry": "A (∥ b)", "relative_intensity": 5, "raman_active": true, "kinetic_energy": "O 69%, Nb 24%", "motion": "bends P₄O₁₃ groups"}, {"frequency_cm-1": 322, "symmetry": "A (∥ b)", "relative_intensity": 0, "raman_active": true, "kinetic_energy": "O 87%", "motion": "bends P₄O₁₃ groups"}, {"frequency_cm-1": 328, "symmetry": "B (⊥ b)", "relative_intensity": 0, "raman_active": true, "kinetic_energy": "O 68%, Nb 24%", "motion": "bends P₄O₁₃ groups"}, {"frequency_cm-1": 342, "symmetry": "B (⊥ b)", "relative_intensity": 2, "raman_active": true, "kinetic_energy": "O 86%", "motion": "bends P₄O₁₃ groups"}, {"frequency_cm-1": 345, "symmetry": "A (∥ b)", "relative_intensity": 2, "raman_active": true, "kinetic_energy": "O 84%", "motion": "bends P₄O₁₃ groups"}, {"frequency_cm-1": 351, "symmetry": "A (∥ b)", "relative_intensity": 2, "raman_active": true, "kinetic_energy": "O 94%", "motion": "bends P₄O₁₃ groups"}, {"frequency_cm-1": 356, "symmetry": "B (⊥ b)", "relative_intensity": 2, "raman_active": true, "kinetic_energy": "O 85%", "motion": "bends P₄O₁₃ groups"}, {"frequency_cm-1": 369, "symmetry": "A (∥ b)", "relative_intensity": 2, "raman_active": true, "kinetic_energy": "O 87%", "motion": "bends P₄O₁₃ groups"}, {"frequency_cm-1": 375, "symmetry": "B (⊥ b)", "relative_intensity": 4, "raman_active": true, "kinetic_energy": "O 87%", "motion": "bends P₄O₁₃ groups"}, {"frequency_cm-1": 387, "symmetry": "B (⊥ b)", "relative_intensity": 0, "raman_active": true, "kinetic_energy": "O 90%", "motion": "bends P₄O₁₃ groups"}, {"frequency_cm-1": 388, "symmetry": "A (∥ b)", "relative_intensity": 0, "raman_active": true, "kinetic_energy": "O 82%", "motion": "bends P₄O₁₃ groups"}, {"frequency_cm-1": 388, "symmetry": "B (⊥ b)", "relative_intensity": 2, "raman_active": true, "kinetic_energy": "O 83%, P 16%", "motion": "bends P₄O₁₃ groups"}, {"frequency_cm-1": 390, "symmetry": "A (∥ b)", "relative_intensity": 2, "raman_active": true, "kinetic_energy": "O 90%", "motion": "bends P₄O₁₃ groups"}, {"frequency_cm-1": 404, "symmetry": "A (∥ b)", "relative_intensity": 1, "raman_active": true, "kinetic_energy": "O 91%", "motion": "bends P₄O₁₃ groups"}, {"frequency_cm-1": 404, "symmetry": "B (⊥ b)", "relative_intensity": 0, "raman_active": true, "kinetic_energy": "O 90%", "motion": "bends P₄O₁₃ groups"}, {"frequency_cm-1": 411, "symmetry": "A (∥ b)", "relative_intensity": 0, "raman_active": true, "kinetic_energy": "O 94%", "motion": "bends P₄O₁₃ groups"}, {"frequency_cm-1": 414, "symmetry": "B (⊥ b)", "relative_intensity": 0, "raman_active": true, "kinetic_energy": "O 94%", "motion": "bends P₄O₁₃ groups"}, {"frequency_cm-1": 430, "symmetry": "A (∥ b)", "relative_intensity": 0, "raman_active": true, "kinetic_energy": "O 92%", "motion": "bends P₄O₁₃ groups"}, {"frequency_cm-1": 443, "symmetry": "B (⊥ b)", "relative_intensity": 0, "raman_active": true, "kinetic_energy": "O 92%", "motion": "bends P₄O₁₃ groups"}, {"frequency_cm-1": 446, "symmetry": "A (∥ b)", "relative_intensity": 0, "raman_active": true, "kinetic_energy": "O 93%", "motion": "bends P₄O₁₃ groups"}, {"frequency_cm-1": 450, "symmetry": "B (⊥ b)", "relative_intensity": 1, "raman_active": true, "kinetic_energy": "O 93%", "motion": "bends P₄O₁₃ groups"}, {"frequency_cm-1": 479, "symmetry": "B (⊥ b)", "relative_intensity": 18, "raman_active": true, "kinetic_energy": "O 63%, P 36%", "motion": "bends P₄O₁₃ groups"}, {"frequency_cm-1": 482, "symmetry": "A (∥ b)", "relative_intensity": 11, "raman_active": true, "kinetic_energy": "O 60%, P 37%", "motion": "bends P₄O₁₃ groups"}, {"frequency_cm-1": 498, "symmetry": "B (⊥ b)", "relative_intensity": 0, "raman_active": true, "kinetic_energy": "O 51%, P 43%", "motion": "bends P₄O₁₃ groups"}, {"frequency_cm-1": 500, "symmetry": "A (∥ b)", "relative_intensity": 0, "raman_active": true, "kinetic_energy": "O 64%, P 35%", "motion": "bends P₄O₁₃ groups"}, {"frequency_cm-1": 506, "symmetry": "A (∥ b)", "relative_intensity": 0, "raman_active": true, "kinetic_energy": "O 60%, P 38%", "motion": "bends P₄O₁₃ groups"}, {"frequency_cm-1": 521, "symmetry": "B (⊥ b)", "relative_intensity": 0, "raman_active": true, "kinetic_energy": "O 64%, P 32%", "motion": "bends P₄O₁₃ groups"}, {"frequency_cm-1": 527, "symmetry": "A (∥ b)", "relative_intensity": 3, "raman_active": true, "kinetic_energy": "O 70%, P 29%", "motion": "bends P₄O₁₃ groups"}, {"frequency_cm-1": 533, "symmetry": "B (⊥ b)", "relative_intensity": 0, "raman_active": true, "kinetic_energy": "O 68%, P 30%", "motion": "bends P₄O₁₃ groups"}, {"frequency_cm-1": 548, "symmetry": "B (⊥ b)", "relative_intensity": 11, "raman_active": true, "kinetic_energy": "O 59%, P 38%", "motion": "bends P₄O₁₃ groups"}, {"frequency_cm-1": 558, "symmetry": "A (∥ b)", "relative_intensity": 0, "raman_active": true, "kinetic_energy": "O 57%, P 39%", "motion": "bends P₄O₁₃ groups"}, {"frequency_cm-1": 589, "symmetry": "B (⊥ b)", "relative_intensity": 0, "raman_active": true, "kinetic_energy": "O 64%, P 31%", "motion": "bends P₄O₁₃ groups"}, {"frequency_cm-1": 593, "symmetry": "A (∥ b)", "relative_intensity": 0, "raman_active": true, "kinetic_energy": "O 65%, P 29%", "motion": "bends P₄O₁₃ groups"}, {"frequency_cm-1": 598, "symmetry": "B (⊥ b)", "relative_intensity": 0, "raman_active": true, "kinetic_energy": "O 63%, P 36%", "motion": "bends P₄O₁₃ groups"}, {"frequency_cm-1": 599, "symmetry": "A (∥ b)", "relative_intensity": 2, "raman_active": true, "kinetic_energy": "O 64%, P 32%", "motion": "bends P₄O₁₃ groups"}, {"frequency_cm-1": 602, "symmetry": "B (⊥ b)", "relative_intensity": 0, "raman_active": true, "kinetic_energy": "O 62%, P 31%", "motion": "bends P₄O₁₃ groups"}, {"frequency_cm-1": 609, "symmetry": "A (∥ b)", "relative_intensity": 0, "raman_active": true, "kinetic_energy": "O 59%, P 35%", "motion": "bends P₄O₁₃ groups"}, {"frequency_cm-1": 611, "symmetry": "A (∥ b)", "relative_intensity": 2, "raman_active": true, "kinetic_energy": "O 62%, P 34%", "motion": "bends P₄O₁₃ groups"}, {"frequency_cm-1": 616, "symmetry": "B (⊥ b)", "relative_intensity": 1, "raman_active": true, "kinetic_energy": "O 60%, P 34%", "motion": "bends P₄O₁₃ groups"}, {"frequency_cm-1": 706, "symmetry": "A (∥ b)", "relative_intensity": 0, "raman_active": true, "kinetic_energy": "P 50%, O 49%", "motion": "stretches P–O symmetrically"}, {"frequency_cm-1": 708, "symmetry": "B (⊥ b)", "relative_intensity": 0, "raman_active": true, "kinetic_energy": "O 52%, P 48%", "motion": "stretches P–O symmetrically"}, {"frequency_cm-1": 735, "symmetry": "B (⊥ b)", "relative_intensity": 3, "raman_active": true, "kinetic_energy": "P 59%, O 40%", "motion": "stretches P–O"}, {"frequency_cm-1": 743, "symmetry": "A (∥ b)", "relative_intensity": 0, "raman_active": true, "kinetic_energy": "P 56%, O 43%", "motion": "stretches P–O"}, {"frequency_cm-1": 763, "symmetry": "A (∥ b)", "relative_intensity": 0, "raman_active": true, "kinetic_energy": "P 79%, O 21%", "motion": "stretches P–O"}, {"frequency_cm-1": 764, "symmetry": "B (⊥ b)", "relative_intensity": 0, "raman_active": true, "kinetic_energy": "P 79%, O 20%", "motion": "stretches P–O"}, {"frequency_cm-1": 968, "symmetry": "A (∥ b)", "relative_intensity": 50, "raman_active": true, "kinetic_energy": "O 82%, P 17%", "motion": "stretches P–O antisymmetrically"}, {"frequency_cm-1": 973, "symmetry": "B (⊥ b)", "relative_intensity": 44, "raman_active": true, "kinetic_energy": "O 83%, P 16%", "motion": "stretches P–O antisymmetrically"}, {"frequency_cm-1": 984, "symmetry": "B (⊥ b)", "relative_intensity": 13, "raman_active": true, "kinetic_energy": "O 85%", "motion": "stretches Nb–O"}, {"frequency_cm-1": 986, "symmetry": "A (∥ b)", "relative_intensity": 30, "raman_active": true, "kinetic_energy": "O 84%", "motion": "stretches Nb–O"}, {"frequency_cm-1": 992, "symmetry": "B (⊥ b)", "relative_intensity": 0, "raman_active": true, "kinetic_energy": "O 78%, P 20%", "motion": "stretches P–O"}, {"frequency_cm-1": 995, "symmetry": "A (∥ b)", "relative_intensity": 0, "raman_active": true, "kinetic_energy": "O 75%, P 24%", "motion": "stretches P–O"}, {"frequency_cm-1": 999, "symmetry": "A (∥ b)", "relative_intensity": 0, "raman_active": true, "kinetic_energy": "O 85%", "motion": "stretches Nb–O"}, {"frequency_cm-1": 1003, "symmetry": "B (⊥ b)", "relative_intensity": 3, "raman_active": true, "kinetic_energy": "O 83%", "motion": "stretches Nb–O"}, {"frequency_cm-1": 1026, "symmetry": "A (∥ b)", "relative_intensity": 5, "raman_active": true, "kinetic_energy": "O 75%, P 25%", "motion": "stretches P–O"}, {"frequency_cm-1": 1027, "symmetry": "B (⊥ b)", "relative_intensity": 74, "raman_active": true, "kinetic_energy": "O 76%, P 24%", "motion": "stretches P–O"}, {"frequency_cm-1": 1072, "symmetry": "A (∥ b)", "relative_intensity": 12, "raman_active": true, "kinetic_energy": "O 60%, P 40%", "motion": "stretches P–O antisymmetrically"}, {"frequency_cm-1": 1073, "symmetry": "B (⊥ b)", "relative_intensity": 100, "raman_active": true, "kinetic_energy": "O 61%, P 39%", "motion": "stretches P–O antisymmetrically"}, {"frequency_cm-1": 1084, "symmetry": "A (∥ b)", "relative_intensity": 25, "raman_active": true, "kinetic_energy": "O 62%, P 38%", "motion": "stretches P–O antisymmetrically"}, {"frequency_cm-1": 1093, "symmetry": "A (∥ b)", "relative_intensity": 0, "raman_active": true, "kinetic_energy": "O 63%, P 37%", "motion": "stretches P–O antisymmetrically"}, {"frequency_cm-1": 1094, "symmetry": "B (⊥ b)", "relative_intensity": 2, "raman_active": true, "kinetic_energy": "O 61%, P 39%", "motion": "stretches P–O antisymmetrically"}, {"frequency_cm-1": 1116, "symmetry": "B (⊥ b)", "relative_intensity": 6, "raman_active": true, "kinetic_energy": "O 68%, P 32%", "motion": "stretches P–O"}, {"frequency_cm-1": 1122, "symmetry": "B (⊥ b)", "relative_intensity": 4, "raman_active": true, "kinetic_energy": "O 90%", "motion": "stretches P–O"}, {"frequency_cm-1": 1123, "symmetry": "A (∥ b)", "relative_intensity": 0, "raman_active": true, "kinetic_energy": "O 87%", "motion": "stretches P–O"}, {"frequency_cm-1": 1132, "symmetry": "A (∥ b)", "relative_intensity": 2, "raman_active": true, "kinetic_energy": "O 81%, P 18%", "motion": "stretches P–O"}, {"frequency_cm-1": 1135, "symmetry": "B (⊥ b)", "relative_intensity": 2, "raman_active": true, "kinetic_energy": "O 92%", "motion": "stretches P–O"}, {"frequency_cm-1": 1150, "symmetry": "A (∥ b)", "relative_intensity": 1, "raman_active": true, "kinetic_energy": "O 85%", "motion": "stretches P–O"}, {"frequency_cm-1": 1168, "symmetry": "B (⊥ b)", "relative_intensity": 23, "raman_active": true, "kinetic_energy": "O 83%, P 17%", "motion": "stretches P–O"}, {"frequency_cm-1": 1170, "symmetry": "A (∥ b)", "relative_intensity": 1, "raman_active": true, "kinetic_energy": "O 90%", "motion": "stretches P–O"}, {"frequency_cm-1": 1174, "symmetry": "B (⊥ b)", "relative_intensity": 41, "raman_active": true, "kinetic_energy": "O 71%, P 29%", "motion": "stretches P–O"}, {"frequency_cm-1": 1189, "symmetry": "B (⊥ b)", "relative_intensity": 1, "raman_active": true, "kinetic_energy": "O 69%, P 31%", "motion": "stretches P–O"}, {"frequency_cm-1": 1215, "symmetry": "A (∥ b)", "relative_intensity": 7, "raman_active": true, "kinetic_energy": "O 61%, P 39%", "motion": "stretches P–O antisymmetrically"}, {"frequency_cm-1": 1241, "symmetry": "A (∥ b)", "relative_intensity": 0, "raman_active": true, "kinetic_energy": "O 62%, P 37%", "motion": "stretches P–O"}, {"frequency_cm-1": 1262, "symmetry": "A (∥ b)", "relative_intensity": 15, "raman_active": true, "kinetic_energy": "O 64%, P 35%", "motion": "stretches P–O"}, {"frequency_cm-1": 1287, "symmetry": "B (⊥ b)", "relative_intensity": 5, "raman_active": true, "kinetic_energy": "O 62%, P 38%", "motion": "stretches P–O antisymmetrically"}, {"frequency_cm-1": 1298, "symmetry": "B (⊥ b)", "relative_intensity": 4, "raman_active": true, "kinetic_energy": "O 61%, P 39%", "motion": "stretches P–O antisymmetrically"}]}, "structure": {"cell": {"a": 8.435, "b": 6.649, "c": 10.951, "beta": 105.79}, "sites": [["Nb", "2a", 0.1961, 0, 0.4017], ["Nb", "2a", 0.2158, 0.9766, 0.8975], ["P", "2a", 0.1732, 0.6731, 0.1432], ["P", "2a", 0.1901, 0.2971, 0.6577], ["P", "2a", 0.413, 0.6149, 0.6113], ["P", "2a", 0.4163, 0.3512, 0.1456], ["O", "2a", 0.0153, 0.5566, 0.094], ["O", "2a", 0.0355, 0.4152, 0.5983], ["O", "2a", 0.1606, 0.2149, 0.3159], ["O", "2a", 0.1707, 0.809, 0.7769], ["O", "2a", 0.1735, 0.809, 0.2534], ["O", "2a", 0.1993, 0.2271, 0.7909], ["O", "2a", 0.2193, 0.1273, 0.5739], ["O", "2a", 0.2218, 0.7826, 0.0376], ["O", "2a", 0.2815, 0.7108, 0.5113], ["O", "2a", 0.3089, 0.1986, 0.0661], ["O", "2a", 0.319, 0.5193, 0.1975], ["O", "2a", 0.3451, 0.4425, 0.6823], ["O", "2a", 0.4463, 0.0215, 0.4294], ["O", "2a", 0.464, 0.957, 0.9143], ["O", "2a", 0.4818, 0.7692, 0.7213]], "relaxed_in": "r²SCAN", "starting_structure": "a calculated one from the Materials Project"}, "ground_state": {"method": "r²SCAN", "program": "dft", "energy_above_hull_meV_per_atom": 15, "magnetic_order": "none"}, "notes_on_the_results": {"notes": ["The Born charges, as means over directions and each element's atoms, are 5.37 for Nb, 4.34 for P and −1.87 for O. A line's dipole needn't follow from the mean Born charges, since their principal values run from −4.54 to −0.69 for O.", "The remaining notes are on the crystal's structure and ground state.", "The crystal's relaxation began in space group P1 with 42 atoms in the primitive cell, and ended within 0.03 Å of the higher symmetry of space group P2_1."]}, "run_times": {"this_property": ["r²SCAN DFPT Γ-point phonons, permittivity and Born charges with their ground state (42 atoms, 18 k-points, further k-points of its own for the field's response): 4.5 min on 16 vCPUs (AMD EPYC)."]}}